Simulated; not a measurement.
{"formula": "MgIn2Se4", "space_group": "R-3m", "property": "dielectric response", "method": {"name": "r²SCAN perturbation theory for the field, and r²SCAN+rVV10 finite displacements for the vibrations, at 0 K", "program": "dft", "known_error": "In our tests against measurements, in r²SCAN, electronic permittivities of main-group and closed-shell compounds were typically 4% too high (65 crystals), and static ones under 20 were 4% off (85, mostly measured at room temperature)."}, "notes": ["In our tests on crystals that have gaps under 1.5 eV and no Pb or Bi, the electronic permittivity was up to 40% off.", "The indices and the reflectance, at normal incidence, hold well below the gap and above the vibrations, and the polarisability is by Clausius and Mossotti's relation. A single permittivity is a mean over directions, and the single index and the reflectance follow from the mean electronic permittivity. The principal indices are listed lowest first, and the birefringence is their spread.", "Tensors have x along a and y in the plane of a and b, and a Born tensor is that of the atom at its site's listed position, with a row for each direction of the field. An element's sites are numbered in the structure's order.", "The listed frequencies are harmonic, at Γ and transverse, with each degenerate set given once. Stability away from Γ wasn't calculated."], "caution": "Some of these results are doubtful; see the notes after them.", "structure": {"cell": {"a": 4.067, "c": 39.796}, "sites": [["Mg", "3a", 0, 0, 0], ["In", "6c", 0, 0, 0.2366], ["Se", "6c", 0, 0, 0.1273], ["Se", "6c", 0, 0, 0.2994]], "relaxed_in": "r²SCAN+rVV10", "starting_structure": "a calculated one from the Materials Project"}, "values": {"static_permittivity": 10.3, "electronic_permittivity": 6.34, "ionic_permittivity": 3.99, "refractive_index": 2.52, "principal_refractive_indices": [2.503, 2.503, 2.546], "birefringence": 0.044, "reflectance_below_the_gap": 0.186, "electronic_polarisability_Å3_per_formula_unit": 29.0, "static_permittivity_tensor": [[11.5, 0, 0], [0, 11.5, 0], [0, 0, 7.97]], "electronic_permittivity_tensor": [[6.26, 0, 0], [0, 6.26, 0], [0, 0, 6.48]], "born_charges_e": [{"site": "Mg", "mean": 2.23, "tensor": [[2.47, 0, 0], [0, 2.47, 0], [0, 0, 1.75]]}, {"site": "In", "mean": 2.66, "tensor": [[2.83, 0, 0], [0, 2.83, 0], [0, 0, 2.31]]}, {"site": "Se1", "mean": -2.02, "tensor": [[-2.45, 0, 0], [0, -2.45, 0], [0, 0, -1.16]]}, {"site": "Se2", "mean": -1.76, "tensor": [[-1.62, 0, 0], [0, -1.62, 0], [0, 0, -2.03]]}], "infrared_active_frequencies_cm-1": [31, 159, 172, 239, 244, 271], "permittivity_that_each_adds": [0.88, 0.07, 1.64, 0.97, 0.14, 0.28], "other_optical_frequencies_cm-1": [27, 76, 97, 173, 182, 273], "highest_polar_longitudinal_frequency_cm-1": 291}, "ground_state": {"method": "r²SCAN+rVV10", "program": "dft", "energy_above_hull_meV_per_atom": 0, "magnetic_order": "none"}, "notes_on_the_results": {"notes": ["The least direct gap is only 0.86 eV in r²SCAN+rVV10, whose gaps are usually too narrow, so the electronic permittivity and the figures that grow with it may be too large. In our tests r²SCAN's ε∞ was 7% above measurement in GaAs, but 29% in Cu₂O, whose band edge has d states.", "Of the 3.99 that the ions add to the mean permittivity, 1.64 comes from the vibration at 172 cm⁻¹ (kinetic energy 61% Se and 39% In), 0.97 from that at 239 cm⁻¹ (85% Mg and 15% Se) and 0.88 from that at 31 cm⁻¹ (68% Se, 21% In and 11% Mg). The polar vibrations' mean frequency, weighted by what each adds and taken over inverse squares, is 62 cm⁻¹.", "The lowest optical vibration's kinetic energy is 62% In and 38% Se, and the highest one's 59% Se and 41% In.", "The structure's symmetry forbids piezoelectricity.", "The remaining notes are on the crystal's structure and ground state.", "At its size, the gap in r²SCAN+rVV10 is typically 20 to 40% too narrow, by our tests, and can be under half the real one."]}, "run_times": {"this_property": ["r²SCAN+rVV10 finite-difference Γ-point phonons with their ground state (7 atoms, 128 k-points): 26 s on 16 vCPUs (AMD EPYC).", "r²SCAN DFPT permittivity and Born charges with their ground state (7 atoms, 128 k-points, 432-point k-mesh for the density and further k-points of its own for the field's response): 46 s on 16 vCPUs (AMD EPYC).", "Together these used 19 vCPU-minutes."]}}